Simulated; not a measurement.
{"formula": "Eu(BH4)3", "space_group": "Fm-3c", "property": "Bader charges", "method": {"name": "r²SCAN, with Bader's analysis of the density", "program": "our DFT code", "known_error": "In our tests on over 100 crystals, our DFT code's and VASP's mean charges of an element differed by 0.01 e in the median, and by about 0.3 e at most, in perchlorates, where our DFT code's match a calculation with all the electrons."}, "notes": ["A Bader charge is not an oxidation state: in a salt it's usually smaller, and in an alloy it also counts how the atoms share the space.", "Our own script averages the atoms' charges, and gives any maximum of the density on a bond between two like atoms of a non-metal or metalloid to those atoms.", "The remaining notes are on the crystal's structure and ground state.", "r²SCAN puts Eu's filled 4f levels too high, which narrows the gap of a compound of divalent Eu or closes it, and its volume can be 5% too small. It also binds trivalent Eu too weakly, by about 0.6 eV for each Eu atom beyond its usual error, in our test against measurement.", "Beside the open 4f shell of trivalent Ce, Eu or Yb, the gap in r²SCAN usually opens at the 4f levels, and was 4 to 8 times too narrow in our tests on five oxides.", "r²SCAN can choose the wrong magnetic order, or give one to a crystal that really has none."], "caution": "The crystal's structure or ground state is in some doubt; see the notes after the results.", "values": {"mean_charges_e": {"Eu": 1.98, "B": 1.8, "H": -0.62}, "mean_basin_volumes_Å3": {"Eu": 16.0, "B": 3.5, "H": 9.8}}, "structure": {"cell": {"a": 11.223}, "sites": [["Eu", "8b", 0, 0, 0], ["B", "24c", 0.25, 0, 0], ["H", "96i", 0, 0.0909, 0.1895]], "relaxed_in": "r²SCAN", "starting_structure": "a guess, made by putting other elements into another crystal's structure, and relaxing or resizing it with learned potentials"}, "ground_state": {"method": "r²SCAN", "program": "our DFT code", "energy_above_hull_meV_per_atom": 77, "magnetic_order": "antiferromagnetic"}, "notes_on_the_results": {"notes": ["The basins leave out 19% of the cell, where the density is under 0.001 electrons per bohr³.", "The remaining notes are on the crystal's structure and ground state.", "Its Eu has a moment of about 6 μB, which marks it as trivalent, or nearly so. The real trivalent ion has no moment in its ground state, since its orbital moment, which is left out here, cancels its spin. r²SCAN also puts its one empty majority-spin 4f level at or just above the Fermi level, which closes any real gap or makes it far too narrow.", "A distortion to a lower symmetry strains the crystal by up to 1.0% and shifts atoms by up to 0.06 Å, which is averaged out in the structure that is given."]}, "run_times": {"this_property": ["Our DFT code, r²SCAN single point with Bader charges (64 atoms, 64 k-points, spin-polarised): 3.2 min on 16 vCPUs (Intel Xeon)."]}}